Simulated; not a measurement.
{"material": "amorphous Al₉₄Si₆ oxynitride with 28% N", "nominal_atomic_percent": {"Al": 40.13, "N": 16.04, "O": 41.26, "Si": 2.56}, "how_its_cells_were_made": "The learned potential PET-MAD-S 1.6 cooled 6 melts of about 100 atoms (starting temperature 3600 to 3900 K) at 79 to 85 K/ps, with its pressure corrected to DFT's, to 45% of their starting temperature, and then to 300 K in a few ps. VASP, in r²SCAN+rVV10 without spin, then relaxed each glass's atoms and volume at 0 K. Springs kept the hot anions from pairing. So fast a quench leaves more disorder than a real glass has, and the composition may really crystallise or unmix.", "cell": "Number 2 of 6. One cell's values scatter about the glass's.", "atoms_in_the_cell": {"Al": 40, "N": 16, "O": 40, "Si": 2}, "structure": {"method": "A learned potential's quench, last relaxed in r²SCAN+rVV10 by our DFT code.", "cubic_cell_side_angstrom": 10.21, "positions_angstrom": {"Al": [[1.64, 0.84, 5.63], [3.8, 4.29, 4.54], [8.32, 2.19, 2.98], [6.67, 3.78, 0.9], [7.26, 7.81, 8.96], [3.78, 8.79, 5.44], [8.13, 0.44, 7.71], [0.99, 1.12, 0.52], [1.95, 5.54, 1.92], [4.89, 7.41, 7.81], [6.75, 4.78, 3.93], [8.32, 2.82, 5.92], [9.35, 4.83, 2.53], [2.86, 0.11, 8.38], [1.89, 8.51, 1.36], [9.44, 7.62, 7.04], [4.16, 5.07, 9.62], [3.94, 2.17, 0.12], [8.79, 9.92, 4.95], [6.77, 6.33, 1.3], [1.49, 6.47, 4.48], [10.21, 9.16, 9.16], [2.33, 0.69, 3.19], [2.55, 4.94, 7.4], [3.79, 2.55, 7.24], [4.14, 7.68, 2.48], [0.77, 3.48, 4.4], [6.2, 2.69, 8.27], [0.65, 2.38, 7.61], [7.53, 5.06, 8.1], [9.62, 6.92, 0.89], [1.1, 3.88, 0.01], [5.97, 7.4, 4.54], [5.99, 1.9, 5.07], [8.72, 7.27, 4.02], [8.55, 1.75, 10.02], [2.17, 7.43, 7.17], [6.85, 9.74, 2.91], [4.92, 1.85, 2.7], [9.55, 9.63, 2.02]], "N": [[3.49, 6.28, 8.23], [7.33, 3.06, 4.39], [4.44, 3.34, 8.82], [4.21, 0.54, 9.53], [9.07, 7.88, 2.33], [8.5, 8.88, 8.14], [9.05, 5.87, 7.56], [8.57, 0.4, 3.2], [7.52, 4.91, 2.2], [1.31, 5.82, 6.33], [0.27, 5.26, 1.15], [1.11, 4.07, 8.33], [10.08, 3.41, 6.09], [2.33, 7.15, 2.63], [1.16, 10.11, 2.01], [2.27, 1.49, 7.23]], "O": [[7.11, 1.27, 8.91], [6.08, 9.78, 1.29], [2.5, 7.62, 5.39], [5.17, 2.85, 1.28], [2.21, 2.43, 0.32], [10.08, 2.54, 0.28], [0.0, 0.41, 5.74], [1.4, 0.02, 9.37], [5.31, 1.86, 6.71], [7.97, 6.9, 0.08], [2.78, 4.89, 0.54], [3.34, 8.9, 7.39], [2.16, 4.68, 3.76], [0.73, 8.19, 7.78], [9.78, 3.24, 3.14], [2.86, 10.16, 4.76], [0.63, 7.97, 0.18], [9.33, 0.08, 0.29], [5.58, 5.38, 0.41], [4.59, 2.8, 4.14], [5.59, 8.43, 9.26], [3.58, 1.05, 2.08], [7.3, 3.83, 9.43], [9.44, 1.54, 8.22], [10.02, 5.86, 3.92], [9.44, 8.17, 5.37], [6.45, 6.46, 8.07], [7.74, 0.97, 6.03], [4.61, 8.51, 3.92], [1.69, 2.01, 4.24], [3.72, 8.57, 0.94], [5.89, 0.79, 3.7], [5.24, 7.88, 6.15], [7.22, 3.63, 7.05], [7.68, 2.29, 1.33], [7.26, 8.71, 4.32], [5.07, 5.45, 4.26], [7.4, 6.25, 4.66], [5.84, 7.24, 2.4], [3.38, 3.95, 6.22]], "Si": [[0.11, 4.89, 7.08], [4.93, 9.52, 0.18]]}}, "density": {"method": "The volume that VASP's r²SCAN+rVV10 gave after the learned potential's quench.", "known_error": "It was 4% from the measured density (root mean square) in 45 oxide glasses and dense films.", "g_per_cm3": 3.12}, "thermal_conductivity": {"method": "Calculated by the harmonic theory of Allen and Feldman, in r²SCAN+rVV10 without spin, by our plane-wave PAW DFT code. That relaxed the cell's atoms again at its volume, to 0.003 eV/Å, and found its force constants by perturbation theory, at 500 eV and Γ. They were interpolated to 4×4×4 wavevectors, with the long-ranged forces of the Born charges. A mode's diffusivity sums its couplings to the others by the heat flux, and we gave that sum's delta function a Gaussian's standard deviation of 1.6 meV, which is four spacings of the lower half of the modes. The modes have Bose–Einstein statistics, and the structure is frozen at every temperature. Anharmonicity, the long free paths of sound waves, any electrons' heat and a film's interfaces are left out.", "known_error": "It usually reads low, and it failed its check on films. For about 55 bulk oxide glasses at room temperature, it gave a median 0.8 of the measured value, and 0.65 to 1.1 for eight in ten. About a quarter of those were measured as diffusivities, which we multiplied by our own heat capacities. For 19 oxide and nitride films the median was 0.8 too, but that range was 0.5 to 1.6, and it predicted the changes between one laboratory's films no better than assuming none. In–Zn and In–Ga–Zn oxides read 0.45 to 0.75, and no oxide of Hf or Zr could be checked. Other temperatures are nearly unchecked, and the cold values can be much lower still, as Si₃N₄'s was at 100 K.", "cautions": ["Some of these results are doubtful; see the notes after them."], "at_300_k_w_per_m_k": 1.52, "along_x_y_and_z_at_300_k_w_per_m_k": [1.57, 1.5, 1.5], "by_temperature_w_per_m_k": {"100 K": 0.565, "150 K": 0.911, "200 K": 1.18, "250 K": 1.38, "300 K": 1.52, "400 K": 1.71, "500 K": 1.82, "600 K": 1.89}, "notes_on_the_results": {"cautions": ["In this cell, halving or doubling the Gaussian changes the value at 100 K by 13%."]}}, "dielectric_response": {"method": "Perturbation theory in r²SCAN+rVV10 by our DFT code, on a shifted 2×2×2 mesh, with the ions' part from the harmonic modes at Γ. One soft mode can dominate that part in a cell.", "known_error": "These weren't themselves checked against measurements. In 356 oxide cells both constants were a median 2% above those of a method in VASP, whose static constant erred by about 25% against measured oxides. That one was 1.6 to 1.8 times too high for five of nine films with much La or Zr, and only 0.4 to 0.6 of the four highest measured constants, those of Nb₂O₅, SrTa₂O₆, LaLuO₃ and a bismuth borate.", "electronic_dielectric_constant": 3.22, "static_dielectric_constant": 9.12, "mean_born_charges_e": {"Al": 2.71, "N": -2.25, "O": -1.96, "Si": 3.07}}, "run_times": ["r²SCAN+rVV10 relaxation, perturbation theory with a field and Allen–Feldman sums in our DFT code (98 atoms): 294 s on 16 vCPUs (AMD EPYC)."]}